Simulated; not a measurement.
{"conductor": "Ag (fcc)", "space_group": "Fm-3m (225)", "shape": "a free-standing wire along [100]", "atoms_in_the_bare_cut's_repeat": "Ag32", "nominal_diameter_nm_at_r²SCAN's_lattice": 1.31, "series": ["The wires of Ag (fcc) along [100]", "Conductors' bare wires of about 1.25 nm in diameter"], "about": "The ballistic conductance counts the channels that are open along the current, with the atoms at rest. It's the most that this perfect periodic structure could pass, with ideal contacts, and isn't a resistivity: a real line conducts far less once it's longer than a mean free path, and roughness can scatter its surface's states most.", "method": "Plane-wave PAW DFT in VASP, in r²SCAN, PBEsol, RPBE and PBEsol+SOC, at 450 eV, with the datasets Ag, about 11 Å of vacuum and no dipole correction. The structure is r²SCAN's, and in PBEsol and RPBE it's scaled evenly to that method's own bulk volume, without being relaxed again. PBEsol+SOC adds spin–orbit coupling to PBEsol's converged potential, without further self-consistency. The self-consistent run, which gives the work function, has a Gaussian smearing of 0.06 eV, and k-points that span 60 Å or more. In its fixed potential we took the bands and their slopes at 42 k-points in r²SCAN, on a mesh that is 3 times as fine near the Fermi level. Our own script then continued each level linearly across its cell of that mesh, found the chemical potential at 300 K, and averaged the number of open channels over the electrons' energies. The bulk's values are calculated likewise, along the same direction. The nominal diameter and cross-section are those of a cylinder that holds the conductor's atoms at the bulk's mean volume for an atom. The excess energy is at 0 K, over as much of the bulk crystal as its atoms make. 1 fΩ m² is 10⁻¹⁵ Ω m², and one quantum is 77.5 µS.", "structure_found_by": "Of the round cuts of about this diameter through the crystal, we took the one that breaks the fewest bonds for its girth, by a count of bonds and not by DFT. It keeps r²SCAN's bulk lattice along its axis, in the shortest repeat. PBEsol relaxed all its atoms, both as cut and from a shaken start with no symmetry. The shaken one ended no lower, to within 9 meV, so r²SCAN then relaxed the other. Longer repeats and other packings weren't searched, so it needn't be the lowest form, and a real wire might reconstruct or break up. r²SCAN's relaxation has 0.1 eV of smearing, and k-points that span 40 Å or more. With those it also tried a start with parallel moments and one with mixed signs. No moment of 0.1 μB stayed that lowers the cell by 3 meV, so the final runs start with no spin.", "tests": "Our sums gave free electrons' exact conductance within 1% in one, two and three dimensions, but they can miscount at a node or a small gap, usually upwards, unless the mesh there is very fine. Several metals' bulk conductances are within about 1% of those that a second code, our DFT code, gave by another method, and CoSi's and CuAl2's within 3%. A finer mesh moved most tested bulks' by at most about 1%. In six wires, of Cu, Ru, Mo, NiAl, CoSi and NbAs, a cutoff of 600 eV, 5 Å more vacuum or denser k-points in the self-consistent run moved r²SCAN's conductance by at most 1.3%, its excess energy by 0.2% and its work function by 0.09 eV (2%). Two other settings matter more. ", "lab_check": "The conductance hasn't been checked against measurements. The work functions missed our check, on 24 clean faces of ten elements, in films of 1.5 nm or more, against Derry, Kern and Worth's recommended values (as arXiv:1902.07811 quotes them). On average r²SCAN's were 0.28 eV (5.9%) off, PBEsol's 0.20 eV (4.2%) and RPBE's 0.41 eV (8.7%), mostly too low, where our mark was 5%. Their changes between faces were 38 to 43% off, against a mark of 35%, though about 89% had the right sign.", "results": {"r²SCAN": {"ballistic_conductance_along": {"[100]": {"in_quanta_of_2e2_over_h": 13.7, "per_area_of_the_cross_section_per_fOhm_m2": 0.786, "the_bulk's_per_fOhm_m2": 0.856, "over_the_bulk's": 0.918, "quanta_with_the_chemical_potential_shifted_by_eV": {"-0.2": 10.6, "-0.1": 11.0, "+0.1": 14.2, "+0.2": 13.0}, "conductivity_over_the_bulk's_if_all_states_had_one_lifetime": 0.665}}, "density_of_states_at_the_chemical_potential_per_eV_and_atom_of_the_conductor": 0.33, "the_bulk's_density_of_states": 0.258, "work_function_eV": 4.13, "excess_energy_eV_per_atom": 0.365, "excess_energy_per_nominal_surface_J_m2": 1.11}, "PBEsol": {"lengths_scaled_by": 0.9872, "ballistic_conductance_along": {"[100]": {"in_quanta_of_2e2_over_h": 13.7, "per_area_of_the_cross_section_per_fOhm_m2": 0.806, "the_bulk's_per_fOhm_m2": 0.87, "over_the_bulk's": 0.926, "quanta_with_the_chemical_potential_shifted_by_eV": {"-0.2": 10.7, "-0.1": 11.1, "+0.1": 14.0, "+0.2": 13.0}, "conductivity_over_the_bulk's_if_all_states_had_one_lifetime": 0.662}}, "density_of_states_at_the_chemical_potential_per_eV_and_atom_of_the_conductor": 0.34, "the_bulk's_density_of_states": 0.262, "work_function_eV": 4.29, "excess_energy_eV_per_atom": 0.391, "excess_energy_per_nominal_surface_J_m2": 1.22}, "RPBE": {"lengths_scaled_by": 1.0253, "ballistic_conductance_along": {"[100]": {"in_quanta_of_2e2_over_h": 13.0, "per_area_of_the_cross_section_per_fOhm_m2": 0.712, "the_bulk's_per_fOhm_m2": 0.822, "over_the_bulk's": 0.865, "quanta_with_the_chemical_potential_shifted_by_eV": {"-0.2": 10.5, "-0.1": 10.9, "+0.1": 14.1, "+0.2": 12.9}, "conductivity_over_the_bulk's_if_all_states_had_one_lifetime": 0.644}}, "density_of_states_at_the_chemical_potential_per_eV_and_atom_of_the_conductor": 0.343, "the_bulk's_density_of_states": 0.284, "work_function_eV": 3.98, "excess_energy_eV_per_atom": 0.235, "excess_energy_per_nominal_surface_J_m2": 0.68}, "PBEsol+SOC": {"lengths_scaled_by": 0.9872, "ballistic_conductance_along": {"[100]": {"in_quanta_of_2e2_over_h": 13.7, "per_area_of_the_cross_section_per_fOhm_m2": 0.808, "the_bulk's_per_fOhm_m2": 0.87, "over_the_bulk's": 0.929, "quanta_with_the_chemical_potential_shifted_by_eV": {"-0.2": 10.6, "-0.1": 11.0, "+0.1": 13.8, "+0.2": 12.8}, "conductivity_over_the_bulk's_if_all_states_had_one_lifetime": 0.648}}, "density_of_states_at_the_chemical_potential_per_eV_and_atom_of_the_conductor": 0.342, "the_bulk's_density_of_states": 0.263}}, "agreement_on_the_conductance_per_area": {"[100]": {"range_across_methods_as_percent_of_their_mean": 12, "it_is": "below the bulk's in every method"}}, "inside_the_wire": {"about": "In r²SCAN. The shares of the conductance along [100] weigh each state by its projections on the atoms' spheres, which favour d orbitals.", "a_bond_joins_atoms_of_the_ideal_cut_within_A": 3.48, "percent_of_the_bulk's_bonds_lost": 22, "mean_change_in_a_bond's_length_percent": -0.9, "widest_distance_across_between_nuclei_A": 11.7, "percent_of_atoms_that_lost_a_bond": 62, "percent_of_the_conductance_on_those": 61}, "structure_in_r²SCAN": {"repeat_A": [[4.105, 0.0, 0.0]], "currents'_directions": {"[100]": [1.0, 0.0, 0.0]}, "atoms_A": [["Ag", 0.0, 4.298, 9.959], ["Ag", 2.053, 5.75, 11.411], ["Ag", 2.053, 5.75, 8.508], ["Ag", 0.0, 7.202, 9.959], ["Ag", 2.053, 2.878, 11.396], ["Ag", 2.053, 2.878, 8.523], ["Ag", 0.0, 4.314, 12.832], ["Ag", 0.0, 4.313, 7.087], ["Ag", 0.0, 7.187, 12.832], ["Ag", 0.0, 7.186, 7.087], ["Ag", 2.053, 8.622, 11.396], ["Ag", 0.0, 1.352, 9.959], ["Ag", 2.053, 8.622, 8.523], ["Ag", 2.053, 5.75, 14.358], ["Ag", 2.053, 5.75, 5.561], ["Ag", 0.0, 1.442, 12.863], ["Ag", 0.0, 1.442, 7.055], ["Ag", 2.053, 2.846, 14.266], ["Ag", 0.0, 10.148, 9.959], ["Ag", 2.053, 2.846, 5.652], ["Ag", 2.053, 0.093, 11.416], ["Ag", 2.053, 0.093, 8.502], ["Ag", 2.053, 8.654, 14.266], ["Ag", 2.053, 8.654, 5.653], ["Ag", 0.0, 10.058, 12.864], ["Ag", 0.0, 4.292, 15.617], ["Ag", 0.0, 10.058, 7.055], ["Ag", 0.0, 4.293, 4.301], ["Ag", 0.0, 7.207, 15.617], ["Ag", 0.0, 7.208, 4.301], ["Ag", 2.053, 11.407, 11.416], ["Ag", 2.053, 11.407, 8.502]]}, "run_times": ["r²SCAN relaxation of a bulk crystal, in VASP (1 atoms): 16 s on 16 vCPUs (Intel Xeon).", "r²SCAN bands of a bulk crystal, in VASP (1 atoms): 154 s on 16 vCPUs (AMD EPYC).", "PBEsol relaxation of a bulk crystal, in VASP, 2 runs (1 atoms): 5 to 8 s each on 16 vCPUs (Intel Xeon).", "PBEsol bands of a bulk crystal, in VASP (1 atoms): 69 s on 16 vCPUs (AMD EPYC).", "RPBE relaxation of a bulk crystal, in VASP, 2 runs (1 atoms): 6 to 12 s each on 16 vCPUs (Intel Xeon).", "RPBE bands of a bulk crystal, in VASP (1 atoms): 113 s on 16 vCPUs (Intel Xeon).", "PBEsol bands with spin–orbit coupling of a bulk crystal, in VASP (1 atoms): 325 s on 16 vCPUs (Intel Xeon).", "PBEsol relaxation of a wire, in VASP, 2 runs (32 atoms): 562 to 592 s each on 32 vCPUs (AMD EPYC).", "r²SCAN relaxation of a wire, in VASP (32 atoms): 826 s on 32 vCPUs (Intel Xeon).", "r²SCAN single point of a wire, in VASP, 2 runs (32 atoms): 950 to 1,377 s each on 32 vCPUs (AMD EPYC).", "r²SCAN bands of a wire, in VASP (32 atoms): 2,592 s on 32 vCPUs (AMD EPYC).", "r²SCAN single point of a bulk crystal, in VASP (1 atoms): 40 s on 16 vCPUs (AMD EPYC).", "PBEsol bands of a wire, in VASP (32 atoms): 1,477 s on 32 vCPUs (AMD EPYC).", "PBEsol single point of a bulk crystal, in VASP (1 atoms): 21 s on 16 vCPUs (AMD EPYC).", "RPBE bands of a wire, in VASP (32 atoms): 2,265 s on 32 vCPUs (AMD EPYC).", "RPBE single point of a bulk crystal, in VASP (1 atoms): 35 s on 16 vCPUs (AMD EPYC).", "PBEsol bands with spin–orbit coupling of a wire, in VASP (32 atoms): 7,009 s on 32 vCPUs (AMD EPYC)."]}